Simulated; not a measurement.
{"formula": "Li4FeN2", "space_group": "P-1", "property": "magnetic ordering temperature, exchange couplings and magnons", "method": {"name": "r²SCAN linear response, with a classical Monte Carlo", "program": "The DFT code and UppASD 6.0.2", "known_error": "On insulators it came within a fifth of the measured ordering temperature for 10 of 16 in our first test, but within a quarter for only 3 of 11 in a second, where it gave 0.5 to 5 times the measured one."}, "notes": ["These values belong to the calculated collinear order, which may well not be the real one, and another order would have others.", "The spins are turned slightly, with all the electrons free to relax, and the energy is mapped on E = −Σ J e·e over pairs of unit vectors, so a positive J favours parallel spins.", "The response is on a k-mesh of 96 points, with 292 empty bands and a smearing of 0.05 eV.", "The model leaves out anisotropy, which can hold a collinear order against a small gain.", "The Curie–Weiss temperature is much rougher than an ordering temperature, and can have the wrong sign where couplings compete.", "A coupling's neighbours are the number of such pairs that an atom of its first site has, on average.", "With the same couplings, quantum spins S would have mean-field and Curie–Weiss temperatures (S + 1)/S times as large as these classical ones.", "For Cr, Mn, Fe and Ni, r²SCAN's couplings are about 1.1 to 1.7 times too strong (judging by Alaei et al., arXiv:2504.15764). Classical spins order too low, which partly hides that in the temperature.", "An element's sites are numbered as they come in the structure.", "The remaining notes are on the crystal's structure and ground state.", "r²SCAN can choose the wrong magnetic order, or give one to a crystal that really has none.", "r²SCAN puts the magnetic metals Cr, Fe and Co too low in energy beside many of their compounds, so this crystal's energy above the hull may be too high."], "caution": "Some of these results are doubtful; see the notes after them.", "structure": {"cell": {"a": 5.173, "b": 5.768, "c": 6.706, "alpha": 89.96, "beta": 69.53, "gamma": 65.23}, "sites": [["Li", "2i", 0.0342, 0.3664, 0.3607], ["Li", "2i", 0.0845, 0.3395, 0.8597], ["Li", "2i", 0.1728, 0.9319, 0.0874], ["Li", "2i", 0.2212, 0.8885, 0.5591], ["Fe", "2i", 0.4843, 0.5044, 0.1783], ["N", "2i", 0.0961, 0.725, 0.3462], ["N", "2i", 0.14, 0.7069, 0.8381]], "relaxed_in": "r²SCAN", "starting_structure": "a calculated one from the Materials Project"}, "values": {"neel_temperature_K": null, "mean_field_temperature_K": null, "curie_weiss_temperature_K": -1190, "model_keeps_the_order": false, "magnon_bandwidth_meV": null, "mean_spins_with_what_they_induce_μB": {"Fe": 2.92}, "chief_couplings": [{"pair": "Fe–Fe", "distance_Å": 2.34, "neighbours": 1, "spins": "opposed", "J_meV": -290.7}, {"pair": "Fe–Fe", "distance_Å": 4.37, "neighbours": 1, "spins": "parallel", "J_meV": -3.7}, {"pair": "Fe–Fe", "distance_Å": 5.0, "neighbours": 1, "spins": "opposed", "J_meV": -5.4}, {"pair": "Fe–Fe", "distance_Å": 5.76, "neighbours": 1, "spins": "parallel", "J_meV": -1.7}, {"pair": "Fe–Fe", "distance_Å": 5.76, "neighbours": 2, "spins": "opposed", "J_meV": -1.2}]}, "ground_state": {"method": "r²SCAN", "program": "dft", "energy_above_hull_meV_per_atom": 103, "magnetic_order": "antiferromagnetic"}, "notes_on_the_results": {"notes": ["In this calculation it is an insulator. The moment on N1 (0.12 μB) counts as induced, and not as a spin.", "All of one atom's couplings add up to: Fe +291 meV. In such a sum each counts as positive where it favours this order. The model fades them out between 7 and 14 Å, and each sum is of the faded ones, though the chief couplings are given whole. In the model, parallel spins lie 299 meV per spin above this order, with the structure held.", "Cooled in UppASD, the model ends in another collinear order, 3.1 meV per spin below this order. That gain is 2.1% of the cooled state's energy. In that state the Fe–Fe pairs at 4.37 Å that are parallel in this order have a mean cosine of −1.00, and the Fe–Fe pairs at 5.37 Å that are parallel in this order have a mean cosine of −1.00.", "In a classical Monte Carlo (UppASD) the cooled state orders at 49 K, against 1150 K in mean field. Since that state isn't the collinear order that was calculated, neither of its temperatures is given as a value. Many other orders have almost the same energy, and the order in which the simulated sample began may only be frozen in, so the Monte Carlo's figure is an upper bound.", "The remaining notes are on the crystal's structure and ground state.", "The crystal's relaxation began in space group Immm with 7 atoms in the primitive cell, and didn't keep that symmetry.", "Against the structure on which the magnetic orders were first compared, the lowest one's relaxation strains the crystal by up to 9.1% and shifts atoms by up to 0.77 Å.", "Without a U, the gap in r²SCAN of a compound with moments on an open d shell can be several times too narrow."]}, "run_times": {"this_property": ["r²SCAN single point (28 atoms, 48 k-points, spin-polarised, light settings): 9 s on 16 vCPUs (AMD EPYC).", "r²SCAN single point with exchange couplings (28 atoms, 96 k-points, spin-polarised): 17 min on 16 vCPUs (AMD EPYC).", "UppASD, classical Heisenberg Monte Carlo temperature scan with the model's ground state (4 spins and 270 couplings per cell, supercells of some thousands of spins): 32 s on 16 vCPUs (AMD EPYC).", "Together these used 4.8 vCPU-hours."]}}